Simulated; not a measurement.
{"formula": "Ba2MgFe2B2P4O18", "space_group": "P1", "property": "electric field gradients and quadrupole couplings", "method": {"name": "r²SCAN+U (U = 2.5 eV on Fe)", "program": "dft", "known_error": "In our tests on 74 crystals, none a known magnet or with a U, 83 quadrupole couplings lay typically 10% from the measured ones, but small ones can be far off, and in four salts with nearly degenerate d orbitals Fe's Mössbauer splittings were mostly 1.6 to 3 times too large."}, "notes": ["The gradients are for atoms at rest. Vzz is the tensor's principal value of largest size. A coupling is the size of eQVzz/h, for the isotope's tabulated quadrupole moment Q (Stone, IAEA, INDC(NDS)-0833, 2021). A site's number counts its element's sites in the structure's order.", "The gradients are those of the magnetic state, whose order, uneven filling of the orbitals or slight distortion can give a site a gradient or an asymmetry that the structure's symmetry forbids. Where it makes a site's atoms differ, the largest is given. An NQR line leaves out the hyperfine field of that order, which would split it.", "The remaining notes are on the crystal's structure and ground state.", "In our tests on oxides, the gap in r²SCAN with a U missed measured ones by 0.5 eV on average, and was about as often too wide as too narrow.", "r²SCAN+U can choose the wrong magnetic order, or give one to a crystal that really has none."], "caution": "Some of these results are doubtful; see the notes after them.", "structure": {"cell": {"a": 5.329, "b": 8.154, "c": 8.214, "alpha": 89.59, "beta": 87.66, "gamma": 80.48}, "sites": [["Ba", "1a", 0, 0, 0], ["Ba", "1a", 0.4444, 0.2388, 0.6248], ["Mg", "1a", 0.4607, 0.3186, 0.102], ["Fe", "1a", 0.2207, 0.6213, 0.3102], ["Fe", "1a", 0.9804, 0.9219, 0.52], ["B", "1a", 0.6078, 0.6641, 0.0547], ["B", "1a", 0.8362, 0.5755, 0.5726], ["P", "1a", 0.4982, 0.9347, 0.2516], ["P", "1a", 0.5194, 0.8225, 0.7483], ["P", "1a", 0.9257, 0.4184, 0.8805], ["P", "1a", 0.9403, 0.3085, 0.3673], ["O", "1a", 0.174, 0.3156, 0.9337], ["O", "1a", 0.1976, 0.3664, 0.3227], ["O", "1a", 0.2402, 0.8741, 0.2873], ["O", "1a", 0.274, 0.9292, 0.6962], ["O", "1a", 0.4566, 0.5595, 0.1284], ["O", "1a", 0.4553, 0.0712, 0.1212], ["O", "1a", 0.4573, 0.7682, 0.9256], ["O", "1a", 0.5909, 0.6614, 0.6452], ["O", "1a", 0.6142, 0.987, 0.4029], ["O", "1a", 0.6896, 0.7868, 0.1701], ["O", "1a", 0.7108, 0.3147, 0.889], ["O", "1a", 0.7354, 0.9251, 0.7432], ["O", "1a", 0.7555, 0.4555, 0.455], ["O", "1a", 0.8093, 0.2576, 0.2219], ["O", "1a", 0.855, 0.5811, 0.9803], ["O", "1a", 0.9844, 0.4689, 0.701], ["O", "1a", 0.9907, 0.1713, 0.4977], ["O", "1a", 0.9929, 0.6785, 0.4988]], "relaxed_in": "r²SCAN+U (U = 2.5 eV on Fe)", "starting_structure": "a calculated one from the Materials Project"}, "values": {"sites": {"Ba1": {"Vzz_1e21_V_per_m2": 6.84, "asymmetry": 0.94, "isotope": "137Ba", "quadrupole_coupling_size_MHz": 39.0, "highest_NQR_line_MHz": 22.2}, "Ba2": {"Vzz_1e21_V_per_m2": 6.56, "asymmetry": 0.76, "isotope": "137Ba", "quadrupole_coupling_size_MHz": 37.5, "highest_NQR_line_MHz": 20.5}, "Mg": {"Vzz_1e21_V_per_m2": -2.26, "asymmetry": 0.54, "isotope": "25Mg", "quadrupole_coupling_size_MHz": 10.9, "highest_NQR_line_MHz": 3.11}, "Fe1": {"Vzz_1e21_V_per_m2": 6.34, "asymmetry": 0.23}, "Fe2": {"Vzz_1e21_V_per_m2": 13.7, "asymmetry": 0.21}, "B1": {"Vzz_1e21_V_per_m2": -1.17, "asymmetry": 0.26, "Vzz_axis": "towards a neighbouring O", "isotope": "11B", "quadrupole_coupling_size_MHz": 1.15, "highest_NQR_line_MHz": 0.581}, "B2": {"Vzz_1e21_V_per_m2": -1.02, "asymmetry": 0.34, "Vzz_axis": "towards a neighbouring O", "isotope": "11B", "quadrupole_coupling_size_MHz": 1.0, "highest_NQR_line_MHz": 0.51}, "P1": {"Vzz_1e21_V_per_m2": 3.04, "asymmetry": 0.83}, "P2": {"Vzz_1e21_V_per_m2": 2.29, "asymmetry": 0.95}, "P3": {"Vzz_1e21_V_per_m2": 2.29, "asymmetry": 0.97}, "P4": {"Vzz_1e21_V_per_m2": 2.96, "asymmetry": 0.97}, "O1": {"Vzz_1e21_V_per_m2": 8.53, "asymmetry": 0.28, "isotope": "17O", "quadrupole_coupling_size_MHz": 5.28, "highest_NQR_line_MHz": 1.56}, "O2": {"Vzz_1e21_V_per_m2": 8.38, "asymmetry": 0.22, "isotope": "17O", "quadrupole_coupling_size_MHz": 5.19, "highest_NQR_line_MHz": 1.54}, "O3": {"Vzz_1e21_V_per_m2": 8.31, "asymmetry": 0.22, "isotope": "17O", "quadrupole_coupling_size_MHz": 5.14, "highest_NQR_line_MHz": 1.53}, "O4": {"Vzz_1e21_V_per_m2": 8.6, "asymmetry": 0.37, "isotope": "17O", "quadrupole_coupling_size_MHz": 5.32, "highest_NQR_line_MHz": 1.55}, "O5": {"Vzz_1e21_V_per_m2": 7.41, "asymmetry": 0.64, "isotope": "17O", "quadrupole_coupling_size_MHz": 4.59, "highest_NQR_line_MHz": 1.29}, "O6": {"Vzz_1e21_V_per_m2": 8.62, "asymmetry": 0.12, "isotope": "17O", "quadrupole_coupling_size_MHz": 5.34, "highest_NQR_line_MHz": 1.6}, "O7": {"Vzz_1e21_V_per_m2": 11.5, "asymmetry": 0.46, "isotope": "17O", "quadrupole_coupling_size_MHz": 7.11, "highest_NQR_line_MHz": 2.05}, "O8": {"Vzz_1e21_V_per_m2": 12.0, "asymmetry": 0.37, "isotope": "17O", "quadrupole_coupling_size_MHz": 7.44, "highest_NQR_line_MHz": 2.18}, "O9": {"Vzz_1e21_V_per_m2": 8.65, "asymmetry": 0.39, "isotope": "17O", "quadrupole_coupling_size_MHz": 5.36, "highest_NQR_line_MHz": 1.56}, "O10": {"Vzz_1e21_V_per_m2": 10.7, "asymmetry": 0.65, "isotope": "17O", "quadrupole_coupling_size_MHz": 6.65, "highest_NQR_line_MHz": 1.86}, "O11": {"Vzz_1e21_V_per_m2": 8.51, "asymmetry": 0.1, "isotope": "17O", "quadrupole_coupling_size_MHz": 5.27, "highest_NQR_line_MHz": 1.58}, "O12": {"Vzz_1e21_V_per_m2": 8.22, "asymmetry": 0.21, "isotope": "17O", "quadrupole_coupling_size_MHz": 5.09, "highest_NQR_line_MHz": 1.51}, "O13": {"Vzz_1e21_V_per_m2": 10.9, "asymmetry": 0.63, "isotope": "17O", "quadrupole_coupling_size_MHz": 6.77, "highest_NQR_line_MHz": 1.91}, "O14": {"Vzz_1e21_V_per_m2": 8.54, "asymmetry": 0.33, "isotope": "17O", "quadrupole_coupling_size_MHz": 5.29, "highest_NQR_line_MHz": 1.55}, "O15": {"Vzz_1e21_V_per_m2": 11.8, "asymmetry": 0.38, "isotope": "17O", "quadrupole_coupling_size_MHz": 7.29, "highest_NQR_line_MHz": 2.13}, "O16": {"Vzz_1e21_V_per_m2": 11.6, "asymmetry": 0.47, "isotope": "17O", "quadrupole_coupling_size_MHz": 7.19, "highest_NQR_line_MHz": 2.07}, "O17": {"Vzz_1e21_V_per_m2": 9.01, "asymmetry": 0.04, "isotope": "17O", "quadrupole_coupling_size_MHz": 5.58, "highest_NQR_line_MHz": 1.67}, "O18": {"Vzz_1e21_V_per_m2": 7.34, "asymmetry": 0.86, "isotope": "17O", "quadrupole_coupling_size_MHz": 4.54, "highest_NQR_line_MHz": 1.23}}}, "ground_state": {"method": "r²SCAN+U", "program": "dft", "energy_above_hull_meV_per_atom": 10, "magnetic_order": "ferrimagnetic"}, "notes_on_the_results": {"notes": ["By Löwdin's projections, B1's p orbital along the axis of Vzz holds 0.61 electrons, and the two across it 0.57 each on average; B2's p orbital along the axis of Vzz holds 0.61 electrons, and the two across it 0.57 each on average. These counts move charge from anions to cations, so they compare only between sites with like neighbours, and to about 0.03 electron. In our tests an imbalance of under 0.2 electron followed the gradient poorly.", "Where the asymmetry is near 1, Vzz's sign and axis say little.", "The remaining notes are on the crystal's structure and ground state.", "The electrons with a U may settle in several states, and this is the lowest that a search found in this cell."]}, "run_times": {"this_property": ["r²SCAN+U single point with electric field gradients (29 atoms, 112 k-points, spin-polarised): 2.1 min on 16 vCPUs (AMD EPYC).", "r²SCAN+U single point (29 atoms, 112 k-points, spin-polarised): 2.5 min on 16 vCPUs (AMD EPYC).", "Together these used 74 vCPU-minutes."]}}